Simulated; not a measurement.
{"formula": "Ca2AgGa3Al4", "space_group": "P-4m2", "property": "relaxed structure and formation energy", "method": {"name": "r²SCAN", "program": "dft", "known_error": "On alloys and other crystals with few anions or none in our tests, it missed measured formation enthalpies by 0.05 eV per atom and volumes by 1.5% on average. Its competing phases and elements may have used any of our builds. Put on one zero, their energies agreed within 0.13 meV per atom in nine of ten, but about one magnetic run in fifty ended in another state."}, "notes": ["A learned potential took the relaxation's first steps, and DFT finished it. No distortion of lower symmetry was looked for, except any that an order of spins or orbitals brings, so the crystal may be unstable against one.", "The hull is built from a list of measured and predicted phases of these elements, in the same method. Most of those were relaxed by a learned potential and then loosely by DFT, which in a few left the potential's cell as it was.", "In our tests the cohesive energies of 22 transition metals missed by 0.4 eV per atom on average, and a compound carries its elements' errors in proportion.", "The states at the Fermi level are averaged over about 0.1 eV.", "A label such as Ga1 counts that element's sites, in the structure's order.", "The formation energy is relative to fcc Ca, fcc Ag, α-Ga and fcc Al.", "Our list of phases has no other structure of this formula, so none was compared."], "structure": {"cell": {"a": 4.242, "c": 11.092}, "sites": [["Ca", "2g", 0, 0.5, 0.2474], ["Ag", "1a", 0, 0, 0], ["Ga", "1b", 0.5, 0.5, 0], ["Ga", "2g", 0, 0.5, 0.6394], ["Al", "1c", 0.5, 0.5, 0.5], ["Al", "1d", 0, 0, 0.5], ["Al", "2g", 0, 0.5, 0.865]], "relaxed_in": "r²SCAN", "before_relaxation": {"source": "a calculated one from the Alexandria database", "space_group": "P-4m2", "cell": {"a": 4.281, "c": 11.139}, "sites": [["Ca", "2g", 0, 0.5, 0.2489], ["Ag", "1a", 0, 0, 0], ["Ga", "1b", 0.5, 0.5, 0], ["Ga", "2g", 0, 0.5, 0.639], ["Al", "1c", 0.5, 0.5, 0.5], ["Al", "1d", 0, 0, 0.5], ["Al", "2g", 0, 0.5, 0.8648]]}}, "values": {"formation_energy_eV_per_atom": -0.365, "energy_above_hull_meV_per_atom": 24, "cohesive_energy_eV_per_atom": 3.36, "band_gap_eV": 0.0, "states_at_fermi_level_per_eV_per_atom": 0.21, "unenhanced_sommerfeld_coefficient_mJ_per_K2_per_mol_of_atoms": 0.48, "density_g_per_cm3": 4.2, "volume_Å3_per_atom": 19.96, "magnetic_order": "none", "dimensions_of_bonding": 3, "is_polar": false, "nearest_neighbours_Å": {"Ga–Al": 2.5, "Ag–Al": 2.6, "Ca–Al": 3.25}, "neighbours": {"Ca": "8 Al (4 at 3.25 and 4 at 3.51 Å), 6 Ga (4 at 3.25 and 2 at 3.47 Å) and 2 Ag at 3.47 Å", "Ag": "4 Al at 2.60 Å, 4 Ga at 3.00 Å and 4 Ca at 3.47 Å [distorted cuboctahedron]", "Ga1": "4 Al at 2.60 Å, 4 Ag at 3.00 Å and 4 Ca at 3.47 Å [distorted cuboctahedron]", "Ga2": "5 Al (1 at 2.50 and 4 at 2.62 Å) and 4 Ca at 3.25 Å", "Al1 and Al2": "4 Ga at 2.62 Å, 4 Al at 3.00 Å and 4 Ca at 3.51 Å [distorted cuboctahedron]", "Al3": "3 Ga (1 at 2.50 and 2 at 2.60 Å), 2 Ag at 2.60 Å and 4 Ca at 3.25 Å"}, "lowest_mixture_of_other_formulas": [{"formula": "CaGa2Al2", "space_group": "I4/mmm", "share_of_atoms": 0.625, "formation_energy_eV_per_atom": -0.405, "structure_is_from": "the Materials Project"}, {"formula": "CaAg2Al3", "space_group": "P6/mmm", "share_of_atoms": 0.3, "formation_energy_eV_per_atom": -0.302, "structure_is_from": "Alexandria"}, {"formula": "CaGa2", "space_group": "P6_3/mmc", "share_of_atoms": 0.075, "formation_energy_eV_per_atom": -0.601, "structure_is_from": "the Materials Project"}], "energy_above_that_mixture_meV_per_atom": 24}, "notes_on_the_results": {"notes": ["No moments survive from a start with parallel spins."]}, "run_times": {"relaxation_and_ground_state": ["The learned potential PET-MAD, first guess at the structure, which DFT may not use (10 atoms): 10 s on 4 vCPUs (AMD EPYC).", "r²SCAN single point, 4 runs (10 atoms): from 12 s (196 k-points, light settings) to 25 s (432 k-points) on 4 vCPUs (AMD EPYC), summing to 77 s.", "r²SCAN relaxation, 2 runs (10 atoms, 5 steps): 10 s (196 k-points) and 17 s (432 k-points) on 16 vCPUs (AMD EPYC).", "r²SCAN single point with band energies (10 atoms, 256 k-points, bands at 121 k-points): 13 s on 16 vCPUs (AMD EPYC).", "Together these used 16 vCPU-minutes."]}}